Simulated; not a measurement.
{"formula": "TiCo4Ga3", "space_group": "I4/mmm", "property": "electric field gradients and quadrupole couplings", "method": {"name": "r²SCAN", "program": "dft", "known_error": "In our tests on 74 crystals, none a known magnet or with a U, 83 quadrupole couplings lay typically 10% from the measured ones, but small ones can be far off, and in four salts with nearly degenerate d orbitals Fe's Mössbauer splittings were mostly 1.6 to 3 times too large."}, "notes": ["The gradients are for atoms at rest. Vzz is the tensor's principal value of largest size. A coupling is the size of eQVzz/h, for the isotope's tabulated quadrupole moment Q (Stone, IAEA, INDC(NDS)-0833, 2021). A site's number counts its element's sites in the structure's order.", "The gradients are those of the magnetic state, whose order, uneven filling of the orbitals or slight distortion can give a site a gradient or an asymmetry that the structure's symmetry forbids. Where it makes a site's atoms differ, the largest is given. An NQR line leaves out the hyperfine field of that order, which would split it.", "The remaining notes are on the crystal's structure and ground state.", "r²SCAN puts the magnetic metals Cr, Fe and Co too low in energy beside many of their compounds, so one that has been made can seem unstable, most of all where that element is among its competing phases.", "r²SCAN can give a metal moments that are too large, or that the real one lacks, and can choose the wrong order."], "caution": "Some of these results are doubtful; see the notes after them.", "structure": {"cell": {"a": 4.118, "c": 11.312}, "sites": [["Ti", "2a", 0, 0, 0], ["Co", "8g", 0, 0.5, 0.1271], ["Ga", "2b", 0, 0, 0.5], ["Ga", "4e", 0, 0, 0.2494]], "relaxed_in": "r²SCAN", "starting_structure": "a calculated one from the Alexandria database"}, "values": {"sites": {"Ti": {"Vzz_1e21_V_per_m2": 0.0}, "Co": {"Vzz_1e21_V_per_m2": 2.01, "asymmetry": 0.34, "isotope": "59Co", "quadrupole_coupling_size_MHz": 20.4, "highest_NQR_line_MHz": 4.33}, "Ga1": {"Vzz_1e21_V_per_m2": 5.12, "asymmetry": 0.0, "Vzz_axis": "along c", "isotope": "69Ga", "quadrupole_coupling_size_MHz": 21.2, "highest_NQR_line_MHz": 10.6}, "Ga2": {"Vzz_1e21_V_per_m2": -1.92, "asymmetry": 0.0, "Vzz_axis": "along c", "isotope": "69Ga", "quadrupole_coupling_size_MHz": 7.95, "highest_NQR_line_MHz": 3.97}}}, "ground_state": {"method": "r²SCAN", "program": "dft", "energy_above_hull_meV_per_atom": 5, "magnetic_order": "antiferromagnetic"}, "notes_on_the_results": {"notes": ["By Löwdin's projections, Ga1's p orbital along the axis of Vzz holds 0.77 electrons, and the two across it 0.97 each on average; Ga2's p orbital along the axis of Vzz holds 0.90 electrons, and the two across it 0.83 each on average. These counts move charge from anions to cations, so they compare only between sites with like neighbours, and to about 0.03 electron. In our tests an imbalance of under 0.2 electron followed the gradient poorly.", "At Ti, Vzz is under 0.005 in size, and is counted as zero.", "At Co, a coarser mesh of k-points may change the gradient by up to a quarter, or by 0.04 × 10²¹ V/m² where it is small."]}, "run_times": {"this_property": ["r²SCAN single point with electric field gradients, 2 runs (8 atoms, spin-polarised): 66 s (1,944 k-points) and 2.1 min (4,000 k-points) on 16 vCPUs (AMD EPYC).", "r²SCAN single point (8 atoms, 864 k-points, spin-polarised): 2.2 min on 4 vCPUs (AMD EPYC).", "Together these used 60 vCPU-minutes."]}}